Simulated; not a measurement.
{"material": "Pnma CaZrO₃(010) on Im-3m Fe(100)", "what": "A dielectric film's permittivity, and the inverse capacitance of its ideal interface, calculated in r²SCAN+rVV10", "check_against_measurements": "The interface capacitance from this method failed its check against measurements, so it is only an ideal, abrupt interface's and shouldn't be taken for a real device's. On six measured capacitors it did worse than guessing, being about 60 m²/F too low for two of amorphous Al₂O₃, for which sapphire stood in, and from 7 too low to 9 too high for the others. The permittivities were far better than guessing, but also missed the bars that were set beforehand: the static one through a few crystals with soft modes, and the electronic one narrowly.", "cell": {"method": "Both lattices are from r²SCAN+rVV10 in VASP, and the electrode is strained to fit the film. This is the pair's smallest fit, whose faces needn't be those that would grow. The learned potential PET-MAD, with D3's dispersion, relaxed 32 placings and chose the endings and how the two lie. The potential has no spin, so it held the electrode rigid, with stand-ins for any Fe or Co. r²SCAN+rVV10 in our DFT code then relaxed the stack to 0.01 eV/Å, within any symmetry that it nearly had, and with the electrode's last 3 Å held where that potential left it. In DFT the electrode started as a ferromagnet. It wasn't searched for unstable modes, and nothing tests whether the two would react.", "film": {"bulk_lattice_lengths_A": [5.766, 7.999, 5.572], "atoms": 70, "thickness_between_outer_atoms_A": 26.2, "plane_at_the_interface_before_relaxing": "2 Zr and 2 O"}, "electrode": {"bulk_lattice_lengths_A": [2.855, 2.855, 2.855], "atoms": 28, "thickness_between_outer_atoms_A": 8.7, "plane_at_the_interface_before_relaxing": "4 Fe", "strain_in_the_plane": "+1.0% and −2.4%"}, "shortest_distance_across": "1.93 Å, from the electrode's Fe to the film's O"}, "definitions": "The permittivity is along the film's normal. For a film of thickness t, 1/C per area is t/(ε ε₀) plus this one interface's inverse capacitance, and a capacitor's other interface adds its own. t counts from where the film would begin if all its atoms had the density of its middle, and each Å by which that plane is moved into the film adds 11.29/ε m²/F. A negative value only means that the film acts thinner than t. The added oxide thickness is the same quantity in Å of SiO₂. The electrode's imperfect screening is included. A small part of that, the Fermi level's rise within its bands, was worked out from its levels outside the program. Here t counts from 0.83 Å above the electrode's highest atom. Our DFT code's own output counts t from the input's dielectric_boundary, midway between the two sides, and lacks that small part, so it prints another value.", "with_relaxed_ions": {"method": "r²SCAN+rVV10, on 5×5 k-points with 0.15 eV of Gaussian smearing. A charged sheet over the film draws in 3×10¹² electrons per cm², and the values come from a straight line through the potential's change in the film. The ions relax in its field, at 0 K, with the film free along its normal and in shear but clamped in its plane. Constant forces cancel those that the first relaxation left.", "program": "Our DFT code (PAW, 500 eV)", "known_error": "The permittivity was a median of 4% from measurements at room temperature, on 39 crystals, but four of the five measured above 30 came out 18 to 110% too high. The inverse capacitance failed its check, and in trials on about 40 stacks a thicker film, a tighter relaxation or an electrode's finer k-mesh moved it by up to 0.8 m²/F, but for one that then fell into another structure.", "warnings": ["Some of these results are doubtful; see the notes after them."], "moment_of_the_cell_bohr_magnetons": 76.6, "errors_from_the_lines_bend_and_any_leak_alone": {"permittivity": 1.0, "inverse_capacitance_m2_per_F": 0.09}, "static_permittivity": 47.1, "inverse_interface_capacitance_m2_per_F": 0.1, "added_oxide_thickness_A": 0.0, "notes_on_the_results": {"warnings": ["The gate stack's results may be inaccurate because the permittivity varies by 2.6% near the middle of the film. Use a thicker film of one material.", "So high a permittivity rests on a soft mode, and is very sensitive to the lattice and the temperature."]}}, "with_frozen_ions": {"method": "r²SCAN+rVV10, on 5×5 k-points with 0.15 eV of Gaussian smearing. A charged sheet over the film draws in 3×10¹² electrons per cm², and the values come from a straight line through the potential's change in the film. The ions are frozen.", "program": "Our DFT code (PAW, 500 eV)", "known_error": "The permittivity was 5% too high on average, against 36 measured crystals. This inverse capacitance wasn't compared with measurements. A k-mesh twice as fine moved it by up to 0.3 m²/F on ten electrodes. VASP repeated it within 0.5 on five of the six stacks that had a value in both codes.", "moment_of_the_cell_bohr_magnetons": 76.6, "errors_from_the_lines_bend_and_any_leak_alone": {"permittivity": 0.007, "inverse_capacitance_m2_per_F": 0.06}, "electronic_permittivity": 4.23, "inverse_interface_capacitance_m2_per_F": -2.4, "added_oxide_thickness_A": -0.8}, "bulk_crystal": {"method": "The dielectric response of the film's bulk crystal in r²SCAN+rVV10, along the film's normal, at 0 K and in a fixed cell", "program": "our DFT code", "known_error": "Against measurements, the electronic value was 5% too high on average (41 crystals). The static one was a median of 5% off (43), but up to 60% too high where a mode is soft, and over three times too high in rutile.", "warnings": ["Some of these results are doubtful; see the notes after them."], "pressure_at_this_lattice_GPa": -0.7, "static_permittivity": 49.4, "electronic_permittivity": 4.23, "notes_on_the_results": {"warnings": ["The static dielectric tensor may be off by 0.2% because a polar mode is soft. Rerun with .accuracy('high') and without any SCF tolerance, then compare the two tensors."]}}, "structure": {"about": "As relaxed above. The first 70 atoms are the film's.", "cell_in_the_plane_A": [[5.572, 0.0], [0.0, 5.766]], "symbols": "Ca Ca O O O O Zr Zr O O Ca Ca O O O O Zr Zr O O Ca Ca O O O O Zr Zr O O Ca Ca O O O O Zr Zr O O Ca Ca O O O O Zr Zr O O Ca Ca O O O O Zr Zr O O Ca Ca O O O O Zr Zr O O Fe Fe Fe Fe Fe Fe Fe Fe Fe Fe Fe Fe Fe Fe Fe Fe Fe Fe Fe Fe Fe Fe Fe Fe Fe Fe Fe Fe", "positions_A": "2.92 0.35 42.46; 5.44 3.23 42.46; 3.33 2.57 42.63; 5.03 5.45 42.63; 1.05 1.76 41.13; 1.74 4.64 41.13; 0.02 0.00 40.70; 2.77 2.89 40.70; 4.53 3.94 40.28; 3.83 1.06 40.28; 2.85 5.45 38.66; 5.51 2.57 38.66; 2.19 3.11 38.67; 0.60 0.23 38.67; 3.89 1.14 37.14; 4.47 4.03 37.14; 2.79 2.87 36.68; 0.00 -0.01 36.68; 1.69 4.61 36.22; 1.10 1.72 36.22; 2.71 0.29 34.68; 0.08 3.17 34.68; 3.39 2.63 34.68; 4.96 5.51 34.68; 1.10 1.72 33.15; 1.69 4.60 33.15; 0.00 -0.01 32.69; 2.79 2.87 32.69; 4.47 4.02 32.23; 3.88 1.14 32.23; 2.86 5.45 30.69; 5.50 2.57 30.69; 2.18 3.11 30.69; 0.61 0.23 30.69; 3.88 1.14 29.15; 4.48 4.02 29.15; 2.79 2.87 28.69; 0.00 -0.01 28.69; 1.69 4.60 28.24; 1.10 1.72 28.24; 2.71 0.29 26.70; 0.07 3.17 26.70; 3.39 2.63 26.70; 4.97 5.51 26.70; 1.10 1.71 25.17; 1.69 4.60 25.17; 0.01 -0.01 24.70; 2.78 2.87 24.70; 4.47 4.03 24.24; 3.89 1.15 24.24; 2.88 5.45 22.71; 5.48 2.57 22.71; 2.16 3.11 22.71; 0.63 0.23 22.71; 3.90 1.16 21.19; 4.45 4.04 21.19; 2.78 2.86 20.72; 0.01 5.74 20.72; 1.69 4.59 20.21; 1.10 1.71 20.21; 2.71 0.27 18.65; 0.08 3.15 18.65; 3.39 2.63 18.74; 4.97 5.51 18.74; 1.17 1.62 17.08; 1.61 4.50 17.08; 5.53 0.00 16.76; 2.83 2.89 16.76; 4.54 3.95 16.46; 3.82 1.07 16.46; 4.18 1.37 6.00; 0.00 5.70 7.44; 4.18 1.37 8.88; 0.00 5.70 10.32; 4.17 1.37 11.78; 0.04 5.71 13.25; 4.15 1.34 14.57; 1.39 1.37 6.00; 2.79 5.70 7.44; 1.39 1.37 8.88; 2.79 5.70 10.32; 1.39 1.38 11.76; 2.78 5.70 13.17; 1.32 1.44 14.70; 4.18 4.26 6.00; 0.00 2.82 7.44; 4.18 4.26 8.88; 0.00 2.82 10.32; 4.19 4.25 11.78; 0.01 2.82 13.17; 4.21 4.22 14.57; 1.39 4.26 6.00; 2.79 2.82 7.44; 1.39 4.26 8.88; 2.79 2.82 10.32; 1.40 4.26 11.76; 2.75 2.82 13.25; 1.47 4.32 14.70"}, "run_times": ["structure search with the learned potential PET-MAD and D3 (98 atoms): 147 s on 16 vCPUs (AMD EPYC).", "r²SCAN+rVV10 relaxation of the stack in our DFT code (98 atoms): 1,228 s on 16 vCPUs (Intel Xeon).", "r²SCAN+rVV10 gating of the stack with frozen ions in our DFT code (98 atoms): 654 s on 32 vCPUs (AMD EPYC).", "r²SCAN+rVV10 gating of the stack with relaxed ions in our DFT code (98 atoms): 2,460 s on 60 vCPUs (Intel Xeon).", "r²SCAN+rVV10 dielectric response of the bulk crystal in our DFT code (20 atoms): 109 s on 16 vCPUs (AMD EPYC)."]}